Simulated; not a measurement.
{"formula": "Ba2GeSi3O10", "space_group": "P2_1", "property": "relaxed structure and formation energy", "method": {"name": "r²SCAN", "program": "dft", "known_error": "On oxides and halides in our tests, it missed measured formation enthalpies by 0.07 eV per atom and volumes by 1% on average. Its competing phases and elements may have used any of our builds. Put on one zero, their energies agreed within 0.13 meV per atom in nine of ten, but about one magnetic run in fifty ended in another state."}, "notes": ["The hull is built from a list of measured and predicted phases of these elements, in the same method. Most of those were relaxed by a learned potential and then loosely by DFT, which in a few left the potential's cell as it was.", "A label such as Ba1 counts that element's sites, in the structure's order.", "Our list of phases has no other structure of this formula, so none was compared.", "The relaxed crystal is itself among the listed phases, one from the Materials Project.", "The gap in r²SCAN is typically 20 to 30% too narrow, by our tests."], "values": {"formation_energy_eV_per_atom": -2.934, "energy_above_hull_meV_per_atom": 17, "cohesive_energy_eV_per_atom": 6.08, "band_gap_eV": 4.96, "gap_is_direct": false, "least_direct_gap_eV": 5.07, "density_g_per_cm3": 3.97, "volume_Å3_per_atom": 15.45, "magnetic_order": "none", "dimensions_of_bonding": 3, "is_polar": true, "nearest_neighbours_Å": {"Si–O": 1.58, "Ge–O": 1.69, "Ba–O": 2.7}, "neighbours": {"Ba1 and Ba2": "9 O at 2.70 to 3.18 Å", "Ge": "4 O (1 at 1.69 and 3 at 1.76 Å) [GeO₄ tetrahedron, angles 104 to 122°]", "Si1, Si2 and Si3": "4 O at 1.58 to 1.65 Å [SiO₄ tetrahedron, angles 105 to 119°]", "O1 and O10": "1 Si at 1.58 Å and 3 Ba at 2.72 to 3.07 Å", "O2": "1 Si at 1.58 Å and 3 Ba (1 at 2.71, 1 at 2.77 and 1 at 3.18 Å)", "O3, O6 and O8": "1 Si at 1.64 Å, 1 Ge at 1.76 Å (Si–O–Ge 129 to 139°) and 1 Ba at 2.79 to 3.02 Å", "O4, O5 and O7": "2 Si at 1.64 to 1.65 Å (135 to 141° apart) and 1 Ba at 2.91 to 2.98 Å", "O9": "1 Ge at 1.69 Å and 3 Ba (1 at 2.70, 1 at 2.82 and 1 at 3.09 Å)"}, "shortest_distances_of_other_pairs_Å": {"Si–Si": 3.03, "Ge–Si": 3.08, "Ba–Si": 3.47, "Ba–Ge": 3.56}, "lowest_mixture_of_other_formulas": [{"formula": "BaGeSi3O9", "space_group": "P-6c2", "share_of_atoms": 0.486, "formation_energy_eV_per_atom": -2.873, "structure_is_by_analogy": true}, {"formula": "BaSiO3", "space_group": "C2/c", "share_of_atoms": 0.417, "formation_energy_eV_per_atom": -3.243, "structure_is_from": "the Materials Project"}, {"formula": "BaGe4O9", "space_group": "P321", "share_of_atoms": 0.097, "formation_energy_eV_per_atom": -2.097, "structure_is_from": "the Materials Project"}], "energy_above_that_mixture_meV_per_atom": 17}, "structure": {"cell": {"a": 4.652, "b": 13.674, "c": 7.772, "beta": 90.14}, "sites": [["Ba", "2a", 0.0354, 0, 0.0022], ["Ba", "2a", 0.4606, 0.9133, 0.4984], ["Ge", "2a", 0.3893, 0.6405, 0.2963], ["Si", "2a", 0.1136, 0.277, 0.8048], ["Si", "2a", 0.1163, 0.2742, 0.204], ["Si", "2a", 0.3828, 0.641, 0.7064], ["O", "2a", 0.0064, 0.8693, 0.7071], ["O", "2a", 0.0238, 0.8714, 0.2782], ["O", "2a", 0.0751, 0.6759, 0.1862], ["O", "2a", 0.0935, 0.6781, 0.8073], ["O", "2a", 0.2105, 0.2987, 0.0046], ["O", "2a", 0.2808, 0.6159, 0.5088], ["O", "2a", 0.407, 0.237, 0.3045], ["O", "2a", 0.4041, 0.248, 0.6961], ["O", "2a", 0.4826, 0.0355, 0.7904], ["O", "2a", 0.493, 0.0454, 0.2066]], "relaxed_in": "r²SCAN", "before_relaxation": {"source": "a calculated one from the Materials Project", "space_group": "P2_1", "cell": {"a": 4.741, "b": 13.855, "c": 7.874, "beta": 90.02}, "sites": [["Ba", "2a", 0.0296, 0, 0.0053], ["Ba", "2a", 0.4649, 0.9125, 0.5006], ["Ge", "2a", 0.3995, 0.6398, 0.2937], ["Si", "2a", 0.1037, 0.2769, 0.8003], ["Si", "2a", 0.1047, 0.2741, 0.2037], ["Si", "2a", 0.395, 0.6407, 0.7086], ["O", "2a", 0.0099, 0.8688, 0.7053], ["O", "2a", 0.0223, 0.871, 0.2876], ["O", "2a", 0.0745, 0.6741, 0.1968], ["O", "2a", 0.0973, 0.6765, 0.7993], ["O", "2a", 0.1751, 0.2997, 0.0022], ["O", "2a", 0.3175, 0.6127, 0.5093], ["O", "2a", 0.4034, 0.2383, 0.2939], ["O", "2a", 0.4047, 0.2495, 0.7032], ["O", "2a", 0.4824, 0.0355, 0.7969], ["O", "2a", 0.4884, 0.0457, 0.2012]]}}, "notes_on_the_results": {"notes": ["DFT reaches this structure both by itself and after a learned potential has taken the relaxation's first steps. No distortion of lower symmetry was looked for, except any that an order of spins or orbitals brings, so the crystal may be unstable against one.", "Through its 9 O, each Ba shares edges with 6 Ba, 1 Ge and 3 Si, and corners with 1 Ge and 3 Si. Through its 4 O, Ge shares edges with 2 Ba, and corners with 2 Ba and 3 Si. Through its 4 O, Si1 shares edges with 2 Ba, and corners with 2 Ba, 2 Ge and 1 Si (Si–O–Si 141°). Through its 4 O, Si2 shares edges with 2 Ba, and corners with 2 Ba and 3 Si (Si–O–Si 135 to 141°). Through its 4 O, Si3 shares edges with 2 Ba, and corners with 2 Ba, 1 Ge and 2 Si (Si–O–Si 135 to 136°).", "The formation energy is relative to bcc Ba, diamond Ge, diamond Si and O₂ molecules.", "No moments survive from a start with parallel spins.", "The band gap is indirect, from the zone-boundary point k = (0, 0, 0.5) to Γ. The least direct gap lies at Γ. Here k is in the reciprocal axes of the conventional cell."]}, "run_times": {"relaxation_and_ground_state": ["The learned potential PET-MAD, first guess at the structure, which DFT may not use (32 atoms): 14 s on 4 vCPUs (Intel Xeon).", "r²SCAN single point, 2 runs (32 atoms, 20 k-points, spin-polarised): 72 s to 3.2 min each on 4 vCPUs.", "r²SCAN single point (32 atoms, 80 k-points): 21 s on 16 vCPUs (AMD EPYC).", "r²SCAN relaxation, 2 runs (32 atoms): 37 s (12 k-points, 6 steps) and 55 s (20 k-points, 7 steps) on 4 vCPUs.", "r²SCAN single point with band energies (32 atoms, 20 k-points, bands at 59 k-points): 4 s on one H100 GPU.", "r²SCAN single point with band energies (32 atoms, 20 k-points, bands at 10 k-points): 26 s on 4 vCPUs (AMD EPYC).", "Together these used 32 vCPU-minutes and 4 s of an H100."]}}